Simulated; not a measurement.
{"formula": "C4H5N5O4", "space_group": "Pc", "property": "effective masses", "method": {"name": "r²SCAN+rVV10 without spin–orbit coupling or phonons, as the bare bands' conductivity masses, averaged over each edge's carriers at 300 K", "program": "The DFT code and BoltzTraP2 26.3.1", "known_error": "We have no test on crystals of molecules or on bands as narrow as its electrons', whose masses depend strongly on the functional, and whose real carriers often hop as small polarons."}, "notes": ["A carrier's mass is the harmonic mean over directions.", "The distance to the next band is the least at one k-point, among the states within 0.1 eV of the edge.", "Coordinates of k are in the reciprocal axes of the conventional cell."], "caution": "The crystal's structure or ground state is in some doubt; see the notes after the results.", "structure": {"cell": {"a": 4.116, "b": 11.707, "c": 7.073, "beta": 98.53}, "sites": [["C", "2a", 0, 0.1459, 0], ["C", "2a", 0.1065, 0.261, 0.0238], ["C", "2a", 0.4615, 0.2713, 0.3412], ["C", "2a", 0.8945, 0.315, 0.8706], ["H", "2a", 0.2765, 0.224, 0.4043], ["H", "2a", 0.3554, 0.3966, 0.1278], ["H", "2a", 0.532, 0.3463, 0.4277], ["H", "2a", 0.674, 0.216, 0.3399], ["H", "2a", 0.6192, 0.0724, 0.7934], ["O", "2a", -0.0104, 0.046, 0.5217], ["O", "2a", 0.1058, 0.4926, 0.9101], ["O", "2a", 0.3979, 0.0478, 0.1866], ["O", "2a", 0.6714, 0.4668, 0.6972], ["N", "2a", 0.1333, 0.044, 0.0743], ["N", "2a", 0.3287, 0.3118, 0.1507], ["N", "2a", 0.6815, 0.243, 0.7729], ["N", "2a", 0.7444, 0.1433, 0.8519], ["N", "2a", 0.8885, 0.4317, 0.8221]], "relaxed_in": "r²SCAN+rVV10", "starting_structure": "a measured one from the Crystallography Open Database"}, "values": {"electron_mass_mₑ": 5.0, "electron_masses_by_direction_mₑ": {"along b": 3.4, "at 17° from [101]": 4.0, "at 13° from [10−1]": 18}, "electron_density_of_states_mass_mₑ": 7.5, "effective_density_of_conduction_states_at_300_K_per_cm3": 5.2e+20, "conduction_bottom_at": "near k = (0.32, 0, 0.34)", "distance_to_the_next_conduction_band_eV": 0.05, "hole_mass_mₑ": 2.9, "hole_masses_by_direction_mₑ": {"normal to the bc plane": 1.9, "along b": 2.9, "along c": 5.9}, "hole_density_of_states_mass_mₑ": 2.7, "effective_density_of_valence_states_at_300_K_per_cm3": 1.1e+20, "valence_top_at": "zone-boundary point k = (0.5, 0, 0)", "distance_to_the_next_valence_band_eV": 0.03}, "ground_state": {"method": "r²SCAN+rVV10", "program": "dft", "energy_above_hull_meV_per_atom": 564, "magnetic_order": "none"}, "notes_on_the_results": {"notes": ["The remaining notes are on the crystal's structure and ground state.", "Its volume ends 5% smaller than in the measured structure from which it began. The calculation leaves out thermal and zero-point expansion.", "In our tests on crystals of molecules, so narrow a gap in r²SCAN+rVV10 was typically 25 to 40% narrower than HSE06's, which may itself be too narrow."]}, "run_times": {"this_property": ["r²SCAN+rVV10 single point with band energies, 6 runs (36 atoms, 36 k-points): from 7 s (bands at 1 k-point) to 41 s (bands at 320 k-points) on 16 vCPUs (AMD EPYC), summing to 2.6 min.", "BoltzTraP2, band interpolation and Boltzmann transport (36 atoms, 5 bands, 444 irreducible k-points): 4 s on 4 vCPUs (AMD EPYC).", "Together these used 42 vCPU-minutes."]}}